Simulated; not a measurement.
{"formula": "CaPd3V4O12", "space_group": "Im-3", "property": "surface energy and work function", "of": {"face": "(1 1 0)", "terminations": ["2 O, with O at 0.39 Å beneath it as cut", "2 O, with O at 0.96 Å beneath it as cut"]}, "method": {"name": "r²SCAN on a slab", "program": "dft", "known_error": "In our r²SCAN tests on four faces of Fe and Ni, work functions were 0.25 to 1.0 eV too low, and Fe's mean surface energy matched measurement; other magnets' are untested."}, "notes": ["The slab was started in the crystal's magnetic order, and no other was tried at the face.", "The surface stress is rough: in our test on one face of a metal, it went from 0.8 to 1.9 N/m with the mesh and the thickness.", "The moments are sizes, for each element's outermost atoms, however deep those lie. Each is within a sphere whose radius is about 0.4 of its atom's shortest bond, so a change in that bond at the face changes the value by that alone.", "The cut breaks 10.4 V–O (1.94 Å), 7.8 Ca–O (2.56 Å) and 2.6 Pd–O (2.04 Å) bonds per nm², besides 7.8 Pd–O (2.79 Å) contacts, for the two new faces together.", "The slab's two sides differ, so its energy and stress are their means, and any pair of numbers is in the order of the terminations.", "The slab's atoms weren't shaken in DFT, so any distortion that orders the orbitals at the face may have been missed. In our tests with a U on six faces whose ions have a choice of orbitals, shaking lowered two surface energies, by 12 and 23%.", "The slab is bare and stoichiometric. A learned potential (PET-OMat) chose its cut and starting positions, from which r²SCAN relaxed it, with its middle held. A reconstruction may have been missed, and no other thickness was tried.", "The remaining notes are on the crystal's structure and ground state.", "The measured crystal that matches it was made under high pressure, and may be only metastable at normal pressure.", "Without a U, r²SCAN can turn an insulating oxide or halide with moments into a metal.", "r²SCAN can give a metal moments that are too large, or that the real one lacks, and can choose the wrong order."], "caution": "Some of these results are doubtful; see the notes after them.", "structure": {"cell": {"a": 7.389}, "sites": [["Ca", "2a", 0, 0, 0], ["Pd", "6b", 0, 0.5, 0.5], ["V", "8c", 0.25, 0.25, 0.25], ["O", "24g", 0, 0.1844, 0.2937]], "relaxed_in": "r²SCAN", "starting_structure": "a measured one from the Crystallography Open Database", "slab": {"atoms": 40, "thickness_A": 10.4, "surface_cell": {"a": 6.4, "b": 6.4, "gamma": 109.5}}}, "values": {"mean_surface_energy_J_per_m2": 0.95, "work_function_eV": [5.18, 5.45], "mean_tensile_surface_stress_averaged_over_directions_N_per_m": 0.8, "outer_atoms_move_out_from_slab_middle_A": [{"O": 0.13}, {"O": -0.13}], "moment_within_spheres_of_topmost_atoms_μB": [{"V": 0.34}, {"V": 0.53}], "their_moment_within_spheres_in_the_crystal_μB": [{"V": 0.88}, {"V": 0.88}]}, "ground_state": {"method": "r²SCAN", "program": "dft", "energy_above_hull_meV_per_atom": 145, "magnetic_order": "ferromagnetic"}, "notes_on_the_results": {"notes": ["In r²SCAN+U (U = 1 eV on V) the crystal is a metal. Here it's relaxed and cut without the U, which our slabs keep only for closed shells, or for magnets with a clear gap. The slab's d or f electrons may still have settled in other orbitals than the crystal's, which isn't checked directly.", "The remaining notes are on the crystal's structure and ground state.", "The V ions lie on a symmetry axis and, by a rough count from the net moment, may have their d level partly filled, and no run started from a Jahn–Teller distortion that alternates from ion to ion. So r²SCAN could have missed a gap that needs such a distortion, or an order of the orbitals or charges."]}, "run_times": {"this_property": ["The learned potential PET-OMat, first guess at the structure, which DFT may not use (20 atoms): 8 s on 4 vCPUs (Intel Xeon).", "The learned potential PET-OMat, screening and relaxations of candidate slabs, 4 runs: from 99 s (at most 96 atoms, 1 face) to 5.0 min (at most 148 atoms, 4 faces) on 16 vCPUs (AMD EPYC), summing to 14 min.", "r²SCAN relaxation in a fixed cell, 4 runs (spin-polarised, cell with vacuum): from 2.4 min (40 atoms, 36 k-points, 6 steps) to 16 min (60 atoms, 25 k-points, 19 steps) on 16 vCPUs, summing to 39 min.", "r²SCAN single point, 7 runs (spin-polarised): from 2.0 min (40 atoms, 81 k-points, cell with vacuum) to 17 min (80 atoms, 54 k-points, cell with vacuum) on 16 vCPUs, summing to 46 min.", "Together these used 26 vCPU-hours.", "These runs were for 4 cuts of its faces together."]}}